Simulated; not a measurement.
{"formula": "Li2Y5In9", "space_group": "P4/nmm", "property": "vacancy", "of": {"defect": "Y vacancy", "site": ["Y", "2c", 0.25, 0.25, 0.6681], "charge": 0}, "method": {"name": "r²SCAN supercell, relaxed in a fixed cell", "program": "dft", "known_error": "In 25 pure metals the vacancy's energy was 0.3 eV from the measured one on average and up to 1.1 eV off; no alloy or metallic compound was checked, and of magnetic compounds only two oxides, whose O vacancies were 0.3 and 0.9 eV too high."}, "notes": ["It is in a supercell of 64 atoms that repeats every 10.2 Å.", "Its cell was run without spin, so no moment was looked for.", "In the compound the chemical potential of Y is at most its element's, and wherever it is lower, the vacancy costs less by as much.", "An element's sites are numbered in the order in which the structure lists them."], "structure": {"origin_choice": 2, "cell": {"a": 10.171, "c": 15.172}, "sites": [["Li", "4f", 0.75, 0.25, 0.0911], ["Li", "4f", 0.75, 0.25, 0.4001], ["Y", "2c", 0.25, 0.25, 0.1986], ["Y", "2c", 0.25, 0.25, 0.6681], ["Y", "8j", 0.0318, 0.0318, 0.8732], ["Y", "8j", 0.0344, 0.0344, 0.3726], ["In", "2c", 0.25, 0.25, 0.4098], ["In", "2c", 0.25, 0.25, 0.8812], ["In", "8i", 0.25, -0.0017, 0.5252], ["In", "8i", 0.25, 0.0239, 0.0287], ["In", "8i", 0.25, 0.5426, 0.7306], ["In", "8i", 0.25, 0.5513, 0.2311]], "relaxed_in": "r²SCAN", "starting_structure": "a measured one from the Crystallography Open Database"}, "values": {"formation_energy_with_its_atom_put_in_its_element_eV": 1.86, "the_same_with_no_atom_moved_eV": 2.38, "element_as": "hcp Y (space group P6_3/mmc, ferromagnetic in r²SCAN, unlike the real metal; the moments lower that metal by about 40 meV per Y atom)", "change_of_net_moment_muB": null}, "ground_state": {"method": "r²SCAN", "program": "dft", "energy_above_hull_meV_per_atom": 0, "magnetic_order": "none"}, "notes_on_the_results": {"notes": ["Of the sites that DFT relaxed, the cheapest is Y2.", "Relaxing moves the nearest atoms: 9 In by 0.06 to 0.49 Å inwards. The distances that shorten by 0.4 Å or more, to under 3.6 Å, are 4 In–In from 3.75 to 3.29 Å.", "A learned potential (PET-OMat) gave DFT its first guesses, and found no other low minimum by pushing the atoms around this vacancy. From the undistorted crystal, DFT reached the same energy. Also relaxed: Y1, at the same energy (its largest move is In's 0.93 Å and its shortest new contact is In–In at 3.18 Å); Y3, 0.54 eV higher (its largest move is In's 0.50 Å and its shortest new contact is In–In at 3.18 Å); Y4, 0.54 eV higher (its largest move is In's 0.78 Å and its shortest new contact is In–In at 3.06 Å). Part of that comparison is only on the relaxation's coarser k-points."]}, "run_times": {"this_property": ["The learned potential PET-OMat, relaxations of a supercell with a vacancy (63 atoms, 4 defect positions): 58 s on 16 vCPUs (Intel Xeon).", "r²SCAN relaxation in a fixed cell, 9 runs (18 k-points): from 39 s (64 atoms, 5 steps) to 2.6 min (63 atoms, 12 steps) on 16 vCPUs (AMD EPYC), summing to 12 min.", "r²SCAN single point, 8 runs: from 17 s (64 atoms, 18 k-points) to 79 s (63 atoms, 96 k-points) on 16 vCPUs, summing to 6.4 min.", "Together these used 5.1 vCPU-hours.", "Its runs, timed or not, include those on the perfect crystal, but not any shared ones behind its element's energy."]}}